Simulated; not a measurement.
{"formula": "BaH2SiP4O14", "space_group": "P-1", "property": "large polarons", "method": {"name": "r²SCAN, by Fröhlich's model and Feynman's solution of it, from the band masses, the Born charges and the vibrations at Γ", "program": "dft", "known_error": "In our tests on six simple semiconductors and halides, the electrons' coupling lay within 20% of the value that follows from measurements in five (listed by Devreese, arXiv:cond-mat/0004497) and was half of it in CuCl (whose measured phonon we took from memory), and holes, edges of d or f bands and compounds of Pb, Bi or Po weren't tested."}, "notes": ["Masses are in electron masses, at the polar phonons' energy from each band edge, and α is the Fröhlich coupling. The model leaves out short-range forces, which can trap a carrier whatever its α.", "Here k is in the reciprocal vectors of the cell that is given.", "The remaining notes are on the crystal's structure and ground state.", "The gap in r²SCAN is typically 20 to 30% too narrow, by our tests."], "caution": "Some of these results are doubtful; see the notes after them.", "structure": {"cell": {"a": 4.614, "b": 6.613, "c": 9.024, "alpha": 75.14, "beta": 85.55, "gamma": 75.82}, "sites": [["Ba", "1a", 0, 0, 0], ["H", "2i", 0.4582, 0.4583, 0.1693], ["Si", "1b", 0, 0, 0.5], ["P", "2i", 0.0954, 0.5614, 0.7376], ["P", "2i", 0.4138, 0.1687, 0.6651], ["O", "2i", 0.0736, 0.2285, 0.3642], ["O", "2i", 0.1137, 0.5613, 0.1658], ["O", "2i", 0.1491, 0.0743, 0.6483], ["O", "2i", 0.2884, 0.4258, 0.6267], ["O", "2i", 0.3206, 0.6118, 0.8349], ["O", "2i", 0.3542, 0.8524, 0.4616], ["O", "2i", 0.4871, 0.9093, 0.172]], "relaxed_in": "r²SCAN", "starting_structure": "a measured one from the Crystallography Open Database"}, "values": {"electron_frohlich_coupling": 3.14, "electron_polaron_binding_meV": 195, "electron_polaron_mass_m_e": 1.1, "hole_frohlich_coupling": null, "hole_polaron_binding_meV": null, "hole_polaron_mass_m_e": null, "mean_longitudinal_polar_phonon_meV": 59}, "ground_state": {"method": "r²SCAN", "program": "dft", "energy_above_hull_meV_per_atom": 0, "magnetic_order": "none"}, "notes_on_the_results": {"notes": ["ε∞ is 2.58 and ε₀ is 7.15, and 1/ε∞ − 1/ε₀, as a mean over directions, is 0.247. The longitudinal polar modes that screen most lie between 13 and 157 meV. One mean stands for them only roughly.", "Electrons, at Γ: the conductivity mass is 0.54, and α uses ⟨√m⟩² = 0.55. Summed over the polar modes, α is 3.14, and with a mean phonon of 59 meV the length √(ħ/2mω) is 10.8 Å. The polaron is bound by 195 meV, and its mass is 1.1.", "Holes, at Γ: the conductivity mass is 6.5, and α uses ⟨√m⟩² = 8.7. Summed over the polar modes, α is 12.57, and with a mean phonon of 59 meV the length √(ħ/2mω) is 2.7 Å. The polaron is bound by 1170 meV, and its mass is 5600. With the band's anisotropy, the coupling is taken to add to the polaron's mass as α = 15.25 would in a round band. By direction and band, the masses run from about 3.8 to 41 or more, so one mass stands for them only roughly. The polaron's binding and mass are unsure, since so strongly coupled a carrier may well trap itself and hop, which a large polaron's model doesn't describe. None of these numbers for the holes counts as a value, since in r²SCAN another valley at the zone-boundary point k = (0.5, 0.5, 0.5), or a flat stretch of the band, lies within 0.05 eV of their edge, and the model leaves that out."]}, "run_times": {"this_property": ["r²SCAN DFPT Γ-point phonons, permittivity and Born charges with their ground state (22 atoms, 40 k-points, further k-points of its own for the field's response): 46 s on 16 vCPUs (Intel Xeon).", "r²SCAN single point with band energies, 4 runs (22 atoms, 40 k-points): from 6 s (bands at 22 k-points) to 15 s (bands at 189 k-points) on 16 vCPUs (Intel Xeon), summing to 37 s.", "Together these used 22 vCPU-minutes."]}}